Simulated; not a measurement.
{"series": "SiIOCH3* → SiOCH3* + I*, on the clean faces of conductors", "what_changes": "the face", "about": "These values are gathered from the members' own records, and the series may have further members that aren't given here. A pair of members is compared in the methods that have both. The methods disagree on it if two put it in opposite orders, each by more than any stated margin, and it's otherwise too close to tell if one is within that margin. Signs are counted likewise. A percentage is null where the mean size is within the margin. Agreement between methods doesn't show that they're right.", "quantities": [{"quantity": "the reaction's energy, in eV", "methods_and_checks": ["Plane-wave PAW DFT. rev-vdW-DF2 made the structures and vibrations, from starts that learned potentials proposed, and r²SCAN+rVV10, optB88-vdW and RPBE are single points on those structures. optB88-vdW is close kin to rev-vdW-DF2, so their agreement shows little, and RPBE has no dispersion, so it binds large fragments too weakly. A star marks what is adsorbed. Each fragment is alone in its cell on a clean face, where a film that grows is crowded and rough. Energies are electronic, with no zero-point energy unless they say so. Against 9 binding energies of H, O and small molecules on Ru, Rh and Ir, derived from measurements, the mean absolute error was 0.33 eV (29% of the mean size) in rev-vdW-DF2, 0.49 (43%) in r²SCAN+rVV10, 0.33 (29%) in optB88-vdW and 0.29 (25%) in RPBE. In rev-vdW-DF2, all of them were too strong. RPBE's error is mostly that of NH₃ and two alkanes, which it binds too weakly or not at all. In rev-vdW-DF2, 7 differences between them of over 0.2 eV (0.61 on average) were 25% off, and 100% had the right sign. So rev-vdW-DF2 missed our pass mark (0.2 eV and 25%, with differences under 50% off and 85% right in sign). Trends between faces are barely tested. No measured case had a halogen, a precursor or a large ligand, or was on Mo or a compound."], "members": [{"member": "HfSi(210)", "rev-vdW-DF2": -0.04, "r²SCAN+rVV10": -0.04, "optB88-vdW": -0.09, "RPBE": -0.16}, {"member": "NbSi₂(10-12)", "note": "SiIOCH3* moves an atom of the slab by 1.08 Å, so it doesn't simply lie on the face as that was cut.", "rev-vdW-DF2": -0.85, "r²SCAN+rVV10": -0.98, "optB88-vdW": -0.73, "RPBE": -1.1}, {"member": "TaSi₂(10-12)", "note": "SiIOCH3* has a pose 0.47 eV lower in rev-vdW-DF2 that counts as broken, though its Si–I distance is only 3.41 Å, so its energy depends on where a bond is taken to end. I* moves an atom of the slab by 1.39 Å, so it doesn't simply lie on the face as that was cut.", "rev-vdW-DF2": -0.67, "r²SCAN+rVV10": -0.76, "optB88-vdW": -0.65, "RPBE": -0.62}, {"member": "ZrSi₂(021)", "rev-vdW-DF2": -0.92, "r²SCAN+rVV10": -0.97, "optB88-vdW": -0.81, "RPBE": -0.84}], "agreement": {"margin": 0.05, "all methods but RPBE": {"on_each_member's_sign": {"agree": 3, "disagree": 0, "too_close_to_tell": 1}, "on_each_pair's_order": {"agree": 5, "disagree": 0, "too_close_to_tell": 1}}, "all methods": {"on_each_member's_sign": {"agree": 3, "disagree": 0, "too_close_to_tell": 1}, "on_each_pair's_order": {"agree": 5, "disagree": 1}}, "r²SCAN+rVV10 against rev-vdW-DF2": {"on_each_member's_sign": {"agree": 3, "disagree": 0, "too_close_to_tell": 1}, "on_each_pair's_order": {"agree": 5, "disagree": 0, "too_close_to_tell": 1}, "mean_difference": -0.0675, "mean_absolute_difference_as_percent_of_the_mean_size": 10.9, "mean_absolute_difference_in_changes_between_members_as_percent_of_their_mean_size": 15.2}, "optB88-vdW against rev-vdW-DF2": {"on_each_member's_sign": {"agree": 3, "disagree": 0, "too_close_to_tell": 1}, "on_each_pair's_order": {"agree": 6, "disagree": 0}, "mean_difference": 0.05, "mean_absolute_difference_as_percent_of_the_mean_size": 12.1, "mean_absolute_difference_in_changes_between_members_as_percent_of_their_mean_size": 21.3}, "RPBE against rev-vdW-DF2": {"on_each_member's_sign": {"agree": 3, "disagree": 0, "too_close_to_tell": 1}, "on_each_pair's_order": {"agree": 5, "disagree": 1}, "mean_difference": -0.06, "mean_absolute_difference_as_percent_of_the_mean_size": 20.2, "mean_absolute_difference_in_changes_between_members_as_percent_of_their_mean_size": 41.1}}}, {"quantity": "the barrier, as the rise from the reactants to the highest of them, the top and the products, in eV", "methods_and_checks": ["Plane-wave PAW DFT. rev-vdW-DF2 made the structures and vibrations, from starts that learned potentials proposed, and r²SCAN+rVV10, optB88-vdW and RPBE are single points on those structures. optB88-vdW is close kin to rev-vdW-DF2, so their agreement shows little, and RPBE has no dispersion, so it binds large fragments too weakly. A star marks what is adsorbed. Each fragment is alone in its cell on a clean face, where a film that grows is crowded and rough. Energies are electronic, with no zero-point energy unless they say so. Against 15 barriers of small molecules on Ru, Rh, Ir and NiAl, derived from measurements (three are those of functionals that match molecular beams, one of them RPBE), the mean absolute error was 0.41 eV (46% of the mean size) in rev-vdW-DF2, 0.50 (55%) in r²SCAN+rVV10, 0.35 (39%) in optB88-vdW and 0.16 (18%) in RPBE. On average rev-vdW-DF2 put the 7 from the gas 0.56 eV (77%) too low, the 5 splittings on the surface 0.29 eV (31%) too low and the 3 recombinations 0.28 eV (22%) too high. In rev-vdW-DF2, 29 differences between them of over 0.2 eV (0.87 on average) were 58% off, and 86% had the right sign. So rev-vdW-DF2 missed our pass mark (0.2 eV and 25%, with differences under 50% off and 85% right in sign). RPBE met it. Trends between faces are barely tested. No measured case had a halogen, a precursor or a large ligand, or was on Mo or a silicide."]}]}